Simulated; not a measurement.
{"material": "amorphous Hf₈₃Al₁₇ oxide", "family": "amorphous high-κ oxides", "design": {"base": "Hf", "second": "Al", "second_percent": 17, "third": null, "third_percent": 0, "fourth": null, "fourth_percent": 0, "nitrogen": 0}, "nominal_atomic_percent": {"Al": 5.83, "Hf": 28.47, "O": 65.69}, "method": "One cell of this glass, which learned potentials quenched from the melt and DFT then relaxed. One cell's values scatter about the glass's. Springs kept the hot anions from pairing. So fast a quench leaves more disorder than a real glass has, and the composition may really crystallise or unmix. VASP then calculated the cells in r²SCAN+rVV10 at one k-point, without spin. A cell counts as relaxed if no force is over 0.15 eV/Å. A learned potential proposes how the ions follow a strain or a field, and directions in which it slides are pinned. That can leave one cell's modulus a fifth too high. The moduli are Voigt's averages, an upper bound. Neighbours are counted within 1.32 times the cation's usual distance to its three nearest anions, and their means are over the cations. The mean bond length averages each kind of bond's median. The formation energy is from the elements' crystals and molecules, whose runs had their own cutoff and k-meshes, with no correction. The electrons' responses are plain r²SCAN's. The spectrum is of independent electrons on a finer mesh, with the empty bands raised by HSE06's shift. Tauc's line is fitted where α is 30,000 to 200,000 per cm, and no gap is given where it ends well below the cells' lowest transitions. The index is at 633 nm, from ε∞ in a finite field, with that spectrum's dispersion.", "check_against_measurements": {"summary": "Against measurements on dense films and bulk glasses of oxides and oxynitrides, this method's mean error, and its root-mean-square error in a change, were: density 1% low and 5% (45 cases); Young's modulus 18% low and 21% (29 cases); index 1% high and 3% (34 cases); dielectric constant κ 3% low and 37% (76 cases); Tauc gap 13% low and 23% (31 cases, and 1 with no value). Over amorphous materials of all sorts, they were 1% high and 2% for 50 bond lengths, and 1% high and 13% for 53 coordination numbers. No formation energy or thermal conductivity was compared.", "properties": {"density": {"bar": "met", "least_change_taken_as_resolved": "12%"}, "Young's modulus": {"bar": "missed, with an error in a change of 21% (23% among films), against a bar of 11% and 64% for predicting no change", "least_change_taken_as_resolved": "26%"}, "refractive index": {"bar": "missed, with an error in a change of 4.1% among films, against a bar of 3.5% and 19% for predicting no change", "least_change_taken_as_resolved": "7%"}, "dielectric constant κ": {"bar": "missed, with an error in a change of 37% (45% among films), against a bar of 15% and 90% for predicting no change", "least_change_taken_as_resolved": "57%"}, "Tauc gap": {"bar": "missed, with an error in a change of 23%, against a bar of 9% and 39% for predicting no change", "least_change_taken_as_resolved": "26%"}, "mean bond length": {"bar": "missed, with an error in a change of 2.7% among films, against a bar of 2% and 22% for predicting no change", "least_change_taken_as_resolved": "4%"}, "mean coordination number": {"bar": "missed, with an error in a change of 13% (15% among films), against a bar of 10% and 69% for predicting no change", "least_change_taken_as_resolved": "17%"}}}, "atoms_in_the_cell": {"Al": 6, "Hf": 28, "O": 65}, "density_g_per_cm3": 8.902, "youngs_modulus_gpa": 170.778, "mean_coordination": 6.235, "mean_bond_length_angstrom": 2.072, "formation_energy_ev_per_atom": -3.662, "static_dielectric_constant": 18.908, "refractive_index": 2.067, "tauc_gap_ev": 5.41, "bulk_modulus_gpa": 168.29, "shear_modulus_gpa": 64.16, "electronic_dielectric_constant": 4.154, "hse06_gap_between_levels_at_gamma_ev": 5.367, "failures": [], "structure_from_the_learned_potential": {"cubic_cell_side_angstrom": 10.529, "positions_angstrom": {"Al": [[4.438, 0.288, 1.022], [7.36, 9.15, 0.442], [4.916, 6.21, 5.827], [1.862, 1.493, 2.91], [7.905, 9.532, 7.086], [2.042, 1.07, 5.957]], "Hf": [[6.062, 3.64, 6.115], [4.518, 0.909, 4.009], [6.592, 8.526, 3.883], [3.351, 3.603, 8.046], [0.873, 4.122, 6.073], [8.765, 4.172, 7.553], [2.327, 4.567, 2.591], [0.851, 9.011, 7.825], [4.579, 9.035, 6.451], [5.865, 1.101, 8.981], [9.185, 7.317, 2.347], [4.668, 3.193, 0.779], [3.538, 8.599, 9.376], [0.009, 9.583, 4.387], [1.422, 5.602, 9.502], [5.552, 6.042, 9.237], [1.704, 6.997, 4.754], [3.505, 8.436, 2.68], [9.566, 1.188, 8.136], [8.769, 6.655, 5.501], [7.381, 1.4, 1.742], [9.302, 3.694, 3.001], [0.816, 2.68, 0.504], [6.101, 5.412, 2.745], [7.665, 1.064, 5.038], [8.955, 7.112, 9.125], [10.511, 9.937, 0.412], [8.052, 4.19, 0.119]], "O": [[4.977, 7.577, 8.12], [4.883, 5.053, 7.228], [0.13, 1.224, 9.775], [1.957, 4.949, 4.59], [8.473, 2.813, 9.011], [2.723, 2.77, 1.392], [8.547, 10.51, 0.769], [4.846, 10.064, 8.347], [0.408, 8.237, 5.933], [9.6, 7.883, 0.382], [9.264, 2.789, 1.033], [3.515, 7.222, 5.62], [4.439, 4.329, 9.648], [9.024, 5.357, 1.68], [2.361, 2.715, 6.51], [2.078, 5.121, 7.516], [5.903, 2.133, 4.818], [1.826, 3.468, 9.386], [7.418, 5.361, 8.824], [1.908, 8.842, 3.97], [1.258, 4.941, 0.901], [7.441, 8.308, 1.99], [9.101, 0.056, 6.149], [0.905, 0.856, 1.538], [2.459, 6.684, 2.794], [6.582, 2.572, 0.08], [3.269, 0.117, 2.45], [6.152, 10.48, 0.396], [7.214, 3.617, 2.439], [7.129, 7.843, 9.805], [6.05, 7.542, 5.644], [4.302, 4.57, 2.224], [10.29, 6.65, 3.987], [6.763, 0.074, 3.36], [4.077, 9.027, 0.783], [8.613, 8.599, 4.471], [3.624, 0.293, 5.821], [0.938, 0.407, 7.182], [1.67, 9.318, 9.834], [0.741, 3.13, 2.739], [5.153, 2.49, 7.638], [3.153, 6.677, 9.828], [6.3, 5.356, 0.639], [7.786, 2.574, 6.454], [6.55, 9.972, 5.961], [4.159, 1.443, 10.193], [7.512, 5.12, 6.207], [7.639, 6.403, 3.731], [8.388, 7.83, 7.214], [5.197, 7.262, 2.84], [3.097, 2.267, 3.948], [7.591, 0.297, 8.29], [5.33, 4.925, 4.659], [4.663, 9.301, 4.179], [9.747, 4.044, 4.851], [10.322, 2.874, 7.233], [9.678, 9.563, 8.824], [10.054, 5.618, 6.771], [0.463, 7.187, 8.693], [9.716, 5.131, 9.5], [5.257, 1.627, 2.079], [2.785, 8.806, 7.481], [10.321, 9.107, 2.446], [1.021, 0.816, 4.455], [8.695, 1.706, 3.433]]}}, "structure_relaxed_by_dft": {"cubic_cell_side_angstrom": 10.497, "positions_angstrom": {"Al": [[4.405, 0.299, 1.014], [7.329, 9.123, 0.431], [4.914, 6.195, 5.83], [1.859, 1.505, 2.89], [7.888, 9.485, 7.048], [2.028, 1.052, 5.951]], "Hf": [[6.037, 3.625, 6.1], [4.496, 0.929, 3.995], [6.578, 8.508, 3.868], [3.344, 3.558, 8.032], [0.874, 4.106, 6.078], [8.736, 4.159, 7.541], [2.322, 4.544, 2.609], [0.845, 8.965, 7.805], [4.577, 9.009, 6.423], [5.871, 1.11, 8.971], [9.164, 7.303, 2.336], [4.655, 3.192, 0.793], [3.544, 8.598, 9.329], [0.01, 9.566, 4.38], [1.434, 5.582, 9.481], [5.491, 6.021, 9.206], [1.699, 6.976, 4.746], [3.491, 8.414, 2.676], [9.531, 1.173, 8.11], [8.756, 6.608, 5.472], [7.369, 1.396, 1.738], [9.262, 3.701, 2.997], [0.797, 2.674, 0.499], [6.08, 5.404, 2.737], [7.648, 1.07, 5.022], [8.918, 7.08, 9.091], [10.481, 9.902, 0.414], [8.012, 4.176, 0.113]], "O": [[4.974, 7.562, 8.05], [4.857, 5.034, 7.218], [0.127, 1.212, 9.744], [1.953, 4.934, 4.595], [8.426, 2.779, 8.98], [2.707, 2.757, 1.395], [8.516, 10.481, 0.749], [4.835, 10.036, 8.334], [0.4, 8.199, 5.914], [9.562, 7.864, 0.375], [9.22, 2.778, 1.032], [3.52, 7.209, 5.59], [4.416, 4.293, 9.622], [8.967, 5.343, 1.66], [2.354, 2.693, 6.49], [2.082, 5.096, 7.504], [5.893, 2.137, 4.787], [1.813, 3.449, 9.362], [7.387, 5.337, 8.81], [1.901, 8.826, 3.965], [1.257, 4.929, 0.903], [7.42, 8.284, 1.975], [9.084, 0.039, 6.109], [0.892, 0.86, 1.536], [2.448, 6.662, 2.79], [6.558, 2.557, 0.075], [3.242, 0.13, 2.445], [6.125, 10.451, 0.397], [7.175, 3.596, 2.434], [7.094, 7.817, 9.766], [6.05, 7.516, 5.611], [4.286, 4.562, 2.233], [10.273, 6.612, 3.955], [6.76, 0.079, 3.349], [4.058, 9.009, 0.78], [8.604, 8.553, 4.438], [3.614, 0.301, 5.806], [0.924, 0.396, 7.166], [1.666, 9.277, 9.807], [0.722, 3.126, 2.738], [5.147, 2.476, 7.616], [3.214, 6.645, 9.774], [6.25, 5.317, 0.635], [7.759, 2.558, 6.443], [6.537, 9.937, 5.923], [4.136, 1.451, 10.151], [7.482, 5.111, 6.207], [7.626, 6.376, 3.712], [8.376, 7.792, 7.181], [5.185, 7.248, 2.824], [3.093, 2.307, 3.917], [7.563, 0.276, 8.245], [5.32, 4.917, 4.653], [4.65, 9.29, 4.152], [9.688, 4.071, 4.855], [10.283, 2.851, 7.21], [9.637, 9.517, 8.797], [10.036, 5.599, 6.772], [0.466, 7.154, 8.685], [9.692, 5.095, 9.462], [5.238, 1.616, 2.07], [2.775, 8.782, 7.448], [10.294, 9.093, 2.432], [1.025, 0.833, 4.446], [8.683, 1.716, 3.43]]}}, "run_times": ["melt and quench on the learned potential PET-MAD-S 1.6, 4 runs (99 to 102 atoms): 5,685 to 7,754 s each on 4 vCPUs (AMD EPYC).", "r²SCAN+rVV10 relaxation in VASP, 6 runs (99 to 102 atoms): 296 to 862 s each on 16 vCPUs (AMD EPYC, Intel Xeon).", "r²SCAN response to a field in VASP, 4 runs (99 to 102 atoms): 905 to 1,608 s each on 16 vCPUs (AMD EPYC, Intel Xeon).", "r²SCAN+rVV10 force constants in VASP, 4 runs (99 to 102 atoms): 499 to 977 s each on 16 vCPUs (AMD EPYC).", "r²SCAN+rVV10 elastic constants in VASP, 6 runs (99 to 102 atoms): 749 to 1,964 s each on 16 vCPUs (AMD EPYC, Intel Xeon).", "HSE06 levels in VASP, 4 runs (99 to 102 atoms): 165 to 291 s each on 16 vCPUs (AMD EPYC, Intel Xeon).", "r²SCAN optical spectrum in VASP, 4 runs (99 to 102 atoms): 588 to 995 s each on 16 vCPUs (AMD EPYC, Intel Xeon).", "melt and quench on the learned potential PET-MAD-S 1.6 (with VASP's single points, to correct its pressure), 2 runs (102 atoms): 5,303 to 6,461 s each on 4 vCPUs (Intel Xeon)."]}